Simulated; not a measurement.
{"formula": "LiYHfS4", "space_group": "Imma", "property": "relaxed structure and formation energy", "method": {"name": "r²SCAN", "program": "dft", "known_error": "On compounds other than oxides and halides in our tests, it missed measured formation enthalpies by 0.06 eV per atom and volumes by 1.6% on average. Its competing phases and elements may have used any of our builds. Put on one zero, their energies agreed within 0.13 meV per atom in nine of ten, but about one magnetic run in fifty ended in another state."}, "notes": ["A learned potential took the relaxation's first steps, and DFT finished it. No distortion of lower symmetry was looked for, except any that an order of spins or orbitals brings, so the crystal may be unstable against one.", "The values with spin–orbit coupling rest on a further run, with no atom moved. All the others leave it out.", "The hull is built from a list of measured and predicted phases of these elements, in the same method. Most of those were relaxed by a learned potential and then loosely by DFT, which in a few left the potential's cell as it was.", "In our tests the cohesive energies of 22 transition metals missed by 0.4 eV per atom on average, and a compound carries its elements' errors in proportion.", "A label such as S1 counts that element's sites, in the structure's order.", "Our list of phases has no other structure of this formula, so none was compared.", "The gap in r²SCAN is typically 20 to 30% too narrow, by our tests."], "values": {"formation_energy_eV_per_atom": -1.993, "energy_above_hull_meV_per_atom": 0, "cohesive_energy_eV_per_atom": 5.4, "band_gap_eV": 1.7, "gap_is_direct": true, "least_direct_gap_eV": 1.7, "density_g_per_cm3": 4.15, "volume_Å3_per_atom": 23.0, "magnetic_order": "none", "formation_energy_with_spin_orbit_eV_per_atom": -1.991, "band_gap_with_spin_orbit_eV": 1.68, "least_direct_gap_with_spin_orbit_eV": 1.68, "dimensions_of_bonding": 3, "is_polar": false, "nearest_neighbours_Å": {"Li–S": 2.43, "Hf–S": 2.54, "Y–S": 2.71}, "neighbours": {"Li": "4 S (2 at 2.43 and 2 at 2.57 Å) [LiS₄ tetrahedron, angles 102 to 114°]", "Y": "6 S (4 at 2.71 and 2 at 2.74 Å) [YS₆ octahedron, angles 83 to 97°]", "Hf": "6 S (2 at 2.54 and 4 at 2.58 Å) [HfS₆ octahedron, angles 87 to 93°]", "S1": "1 Li at 2.57 Å, 2 Hf at 2.58 Å and 1 Y at 2.74 Å", "S2": "1 Li at 2.43 Å, 1 Hf at 2.54 Å and 2 Y at 2.71 Å"}, "shortest_distances_of_other_pairs_Å": {"Hf–Hf": 3.75, "Y–Hf": 3.85, "Y–Y": 3.93}, "lowest_mixture_of_other_formulas": [{"formula": "Li2HfS3", "space_group": "C2/m", "share_of_atoms": 0.429, "formation_energy_eV_per_atom": -1.739, "structure_is_from": "Alexandria"}, {"formula": "Y2S3", "space_group": "Ia-3", "share_of_atoms": 0.357, "formation_energy_eV_per_atom": -2.408, "structure_is_by_analogy": true}, {"formula": "HfS2", "space_group": "P-3m1", "share_of_atoms": 0.214, "formation_energy_eV_per_atom": -1.804, "structure_is_from": "the Materials Project"}], "energy_above_that_mixture_meV_per_atom": -1}, "structure": {"cell": {"a": 7.503, "b": 7.857, "c": 10.927}, "sites": [["Li", "4e", 0, 0.25, 0.6217], ["Y", "4a", 0, 0, 0], ["Hf", "4c", 0.25, 0.25, 0.25], ["S", "8h", 0, 0.0252, 0.2503], ["S", "8i", 0.2476, 0.25, 0.0177]], "relaxed_in": "r²SCAN", "before_relaxation": {"source": "a calculated one from the Alexandria database", "space_group": "Imma", "cell": {"a": 7.51, "b": 7.889, "c": 10.972}, "sites": [["Li", "4e", 0, 0.25, 0.6222], ["Y", "4a", 0, 0, 0], ["Hf", "4c", 0.25, 0.25, 0.25], ["S", "8h", 0, 0.0253, 0.2503], ["S", "8i", 0.248, 0.25, 0.0182]]}}, "notes_on_the_results": {"notes": ["Through its 4 S, Li shares corners with 6 Y and 6 Hf. Through its 6 S, Y shares edges with 2 Y and 4 Hf, and corners with 6 Li. Through its 6 S, Hf shares edges with 4 Y and 2 Hf, and corners with 6 Li.", "The formation energy is relative to bcc Li, hcp Y (ferromagnetic in r²SCAN, unlike the real metal; the moments lower that metal by about 40 meV per Y atom), hcp Hf and orthorhombic S₈.", "The Y₂S₃ in the mixture lies 9 meV per atom below a measured form, which is in space group P2_1/m (COD 4030479).", "The relaxed crystal is itself among the listed phases, one from Alexandria.", "No moments survive from a start with parallel spins.", "The band gap is direct, at Γ."]}, "run_times": {"relaxation_and_ground_state": ["The learned potential PET-MAD, first guess at the structure, which DFT may not use (14 atoms): 15 s on 4 vCPUs (AMD EPYC).", "r²SCAN single point, 3 runs (14 atoms): from 5 s (3×3×3 k-mesh) to 10 s (5×5×5 k-mesh) on 4 vCPUs (AMD EPYC), summing to 22 s.", "r²SCAN relaxation (14 atoms, 3×3×3 k-mesh, 5 steps): 9 s on 4 vCPUs (AMD EPYC).", "r²SCAN single point with band energies (14 atoms, 3×3×3 k-mesh, bands at 54 k-points): 10 s on 16 vCPUs (AMD EPYC).", "r²SCAN single point with band energies (14 atoms, 3×3×3 k-mesh, bands at 4 k-points): 6 s on 4 vCPUs (AMD EPYC).", "r²SCAN+SOC single point with band energies (14 atoms, 3×3×3 k-mesh, bands at 9 k-points): 12 s on 16 vCPUs (AMD EPYC).", "Together these used 9.3 vCPU-minutes."]}}